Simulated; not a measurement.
{"formula": "Tm3Rh3Ga8", "space_group": "Immm", "property": "plasma frequency and Fermi velocity", "method": {"name": "r²SCAN", "program": "Our DFT code and BoltzTraP2 26.3.1", "known_error": "In our tests on 28 metals, its plasma frequencies missed the measured ones by 13% in the median and were mostly too high, most of all in the magnets Fe and FeSn, at 1.7 and 2.6 times the measured."}, "notes": ["BoltzTraP2 interpolated the bands from 1031 irreducible k-points. The sums over the Fermi surface are at 300 K, without spin–orbit coupling. The plasma frequency is Drude's, unscreened. All electrons are taken to have one mean free path λ, which isn't calculated. Correlations that make electrons heavier are left out.", "The remaining notes are on the crystal's structure and ground state.", "Tm is calculated as trivalent, with its 4f electrons held in the core, so their moment and levels are left out. Its PAW file is pslibrary's, regenerated with an added f projector that was set by agreement with VASP."], "values": {"plasma_frequency_eV": 3.12, "rms_fermi_velocity_1e5_m_per_s": 3.51, "resistivity_times_mean_free_path_1e-16_ohm_m2": 20.0, "lowest_plasma_frequency_eV": 2.31, "highest_plasma_frequency_eV": 3.47, "resistivity_times_mean_free_path_along_best_axis_1e-16_ohm_m2": 17.2, "resistivity_times_mean_free_path_along_worst_axis_1e-16_ohm_m2": 29.5}, "structure": {"cell": {"a": 4.13, "b": 9.67, "c": 12.21}, "sites": [["Tm", "2a", 0, 0, 0], ["Tm", "4i", 0, 0, 0.3322], ["Rh", "2d", 0.5, 0, 0.5], ["Rh", "4h", 0, 0.2234, 0.5], ["Ga", "8l", 0, 0.2828, 0.1231], ["Ga", "8l", 0, 0.3704, 0.329]], "relaxed_in": "r²SCAN", "starting_structure": "a calculated one from the Materials Project"}, "ground_state": {"method": "r²SCAN", "program": "our DFT code", "energy_above_hull_meV_per_atom": 39, "magnetic_order_without_4f_moments": "none"}, "notes_on_the_results": {"notes": ["The plasma frequency is 3.47 eV along b, 3.43 along a and 2.31 along c, with a root mean square of 3.12. On their own k-mesh, these sums have 0.53 states per eV and atom at the Fermi level.", "The resistivity times λ is 17.2 × 10⁻¹⁶ Ω m² along b, 17.2 along a and 29.5 along c, with a harmonic mean of 20.0."]}, "run_times": {"this_property": ["Our DFT code, r²SCAN single point with band energies, 7 runs (14 atoms, 192 k-points): from 19 s (bands at 154 k-points) to 57 s (bands at 1,031 k-points) on 16 vCPUs, summing to 3.5 min.", "BoltzTraP2, band interpolation and Boltzmann transport, 4 runs (14 atoms, 8 bands): from 5 s (60 irreducible k-points) to 10 s (1,031 irreducible k-points) on 4 vCPUs (AMD EPYC), summing to 28 s.", "Together these used 58 vCPU-minutes."]}}